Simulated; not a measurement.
{"formula": "CrMnRu4", "space_group": "Amm2", "property": "magnetocrystalline anisotropy and orbital moments", "method": {"name": "r²SCAN with spin–orbit coupling, in the projected form, by second variation, summed by tetrahedra, without the spins' canting", "program": "dft", "known_error": "On 20 ferromagnetic metals in our tests, given their measured structures and orders, it had the measured easy direction for 16 and the anisotropy constant within a factor of two for 10, but another order can reverse its sign. r²SCAN has no unique form for spins that can tilt. On 60 random magnets with small cells, in the DFT code but with smearing, older PAW data and coarser k-meshes, the spin–orbit part in its multicollinear form, which we trust less, differed from the projected form's by a median of 21%, and had the other sign for 6."}, "notes": ["In the calculated order, spins are opposed in all of the Cr–Cr pairs at 2.72 Å and in all of the Mn–Mn pairs at 2.72 Å. The real crystal's pattern can be another.", "The anisotropy is for 0 K, and includes the dipolar energy. We haven't tested the orbital moments against measurements.", "An element's sites are numbered as they come in the structure.", "The remaining notes are on the crystal's structure and ground state.", "r²SCAN puts the magnetic metals Cr, Fe and Co too low in energy beside many of their compounds, so one that has been made can seem unstable, most of all where that element is among its competing phases.", "r²SCAN can give a metal moments that are too large, or that the real one lacks, and can choose the wrong order."], "values": {"anisotropy_constant_MJ_per_m3": 1.24, "anisotropy_energy_meV_per_magnetic_atom": 0.31, "easy_axis": "[0.19 1 0.07]", "hard_axis": "[1 −0.65 0.11]", "direction_is_clear_of_the_k_point_error": true, "orbital_moments_μB": {"spins along [0.19 1 0.07]": {"Cr": 0.017, "Mn": 0.038, "Ru1": 0.003, "Ru2": 0.005, "Ru4": 0.001}, "spins along [1 0.84 −0.69]": {"Cr": 0.006, "Mn": 0.029, "Ru1": -0.005, "Ru2": 0.002, "Ru4": -0.002}}}, "structure": {"cell": {"a": 4.255, "b": 2.72, "c": 13.856}, "sites": [["Cr", "2a", 0, 0, 0], ["Mn", "2b", 0.5, 0, 0.2169], ["Ru", "2a", 0, 0, 0.3311], ["Ru", "2a", 0, 0, 0.6693], ["Ru", "2b", 0.5, 0, 0.5491], ["Ru", "2b", 0.5, 0, 0.8876]], "relaxed_in": "r²SCAN", "starting_structure": "a calculated one from the Alexandria database"}, "ground_state": {"method": "r²SCAN", "program": "dft", "energy_above_hull_meV_per_atom": 90, "magnetic_order": "antiferromagnetic"}, "notes_on_the_results": {"notes": ["Spin–orbit coupling is added to the collinear state by second variation. In r²SCAN the spin moments within atomic spheres are Cr ±2.44, Mn ±3.28, Ru1 ±0.03 μB. The magnetic atoms are taken to be those of Cr and Mn.", "The easiest direction is [0.19 1 0.07]. Spins along [1 0.84 −0.69] cost 0.309 meV per magnetic atom more, and along [1 −0.65 0.11], the hardest, 0.554. The barrier between the first two is K = 1.24 MJ/m³, to within about 0.05 from the k-points and how they are summed. The order has less symmetry than the crystal, and this is for the domain whose spins are reversed by the shortest step along [0 1 −1] and kept by that along [011].", "In meV per magnetic atom, the energy along [1 0.84 −0.69] less that along [0.19 1 0.07] is made of +0.324 from spin–orbit coupling in second variation with smearing, +0.026 from removing the smearing and −0.041 from the dipolar fields between the atoms (without a sample's shape). Half the change in each element's spin–orbit energy is Cr +0.006, Mn +0.040, Ru +0.272. That splits what two elements cause together equally between them, and would add up to the first part if second order were exact.", "Orbital moments are means over a site's atoms, projected on orthogonalised (Löwdin) atomic orbitals, in second variation, and positive where parallel to the atom's spin.", "The dipolar part is summed over the spin density of the run without spin–orbit coupling. It leaves out each atom's field on itself, taking an atom to be all the points that lie nearest to it. With touching spheres as the atoms, it would be −0.040 meV per magnetic atom, in place of −0.041.", "In its projected form, r²SCAN sees the spin density only along the direction that is being tested, so a tilt of the spins away from that direction has no exchange field. Symmetry lets the spins cant when they lie along some of these directions. The projected form leaves out the energy of that canting, which can exceed the whole anisotropy, and reverse its sign.", "The finest k-mesh has 2,240 points. The directions' energies are summed on it by tetrahedra, which have no smearing but converge more slowly with the k-mesh. The density, the spin and orbital moments and the elements' shares have a Gaussian smearing of 0.1 eV. The PAW data and the cutoff, of 528 eV, are the defaults of the DFT code."]}, "run_times": {"this_property": ["r²SCAN single point (12 atoms, 280 k-points, spin-polarised): 24 s on 16 vCPUs (Intel Xeon).", "NumPy and SciPy, dipolar sum over the spin density: 2 s on 16 vCPUs (Intel Xeon).", "r²SCAN single point with force-theorem magnetic anisotropy, continued from the converged state (12 atoms, 280 k-points, 2,240-point k-mesh for the non-self-consistent bands, spin-polarised): 11 min on 16 vCPUs (Intel Xeon).", "Together these used 3.1 vCPU-hours."]}}